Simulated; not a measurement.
{"formula": "Rb6Ge2O7", "space_group": "P2_1/c", "property": "electric field gradients and quadrupole couplings", "method": {"name": "r²SCAN", "program": "dft", "known_error": "In our tests on 74 crystals, 83 quadrupole couplings of various elements lay typically 10% from the measured ones, and within 25% four times in five, though small ones can be far off."}, "notes": ["The gradients are for atoms at rest. Vzz is the tensor's principal value of largest size. A coupling is the size of eQVzz/h, for the isotope's tabulated quadrupole moment Q (Stone, IAEA, INDC(NDS)-0833, 2021). A site's number counts its element's sites in the structure's order.", "The remaining notes are on the crystal's structure and ground state.", "The gap in r²SCAN is typically 20 to 30% too narrow, by our tests."], "caution": "Some of these results are doubtful; see the notes after them.", "values": {"sites": {"Rb1": {"Vzz_1e21_V_per_m2": 3.97, "asymmetry": 1.0, "isotope": "87Rb", "quadrupole_coupling_size_MHz": 12.8, "highest_NQR_line_MHz": 7.39}, "Rb2": {"Vzz_1e21_V_per_m2": -3.43, "asymmetry": 0.99, "isotope": "87Rb", "quadrupole_coupling_size_MHz": 11.1, "highest_NQR_line_MHz": 6.38}, "Rb3": {"Vzz_1e21_V_per_m2": -4.53, "asymmetry": 0.75, "Vzz_axis": "at 81° to its shortest bond (to O)", "isotope": "87Rb", "quadrupole_coupling_size_MHz": 14.6, "highest_NQR_line_MHz": 7.97}, "Ge": {"Vzz_1e21_V_per_m2": 11.1, "asymmetry": 0.03, "isotope": "73Ge", "quadrupole_coupling_size_MHz": 52.8, "highest_NQR_line_MHz": 8.8}, "O1": {"Vzz_1e21_V_per_m2": 12.6, "asymmetry": 0.02, "isotope": "17O", "quadrupole_coupling_size_MHz": 7.77, "highest_NQR_line_MHz": 2.33}, "O2": {"Vzz_1e21_V_per_m2": 8.64, "asymmetry": 0.18, "isotope": "17O", "quadrupole_coupling_size_MHz": 5.35, "highest_NQR_line_MHz": 1.59}, "O3": {"Vzz_1e21_V_per_m2": 8.87, "asymmetry": 0.14, "isotope": "17O", "quadrupole_coupling_size_MHz": 5.49, "highest_NQR_line_MHz": 1.64}, "O4": {"Vzz_1e21_V_per_m2": 8.59, "asymmetry": 0.04, "isotope": "17O", "quadrupole_coupling_size_MHz": 5.32, "highest_NQR_line_MHz": 1.6}}}, "structure": {"cell": {"a": 6.833, "b": 9.439, "c": 11.531, "beta": 124.71}, "sites": [["Rb", "4e", 0.1019, 0.2155, 0.2207], ["Rb", "4e", 0.2932, 0.5257, 0.0453], ["Rb", "4e", 0.465, 0.1475, 0.0829], ["Ge", "4e", 0.1773, 0.638, 0.6285], ["O", "2a", 0, 0, 0], ["O", "4e", 0.0076, 0.2123, 0.4351], ["O", "4e", 0.2409, 0.5829, 0.7914], ["O", "4e", 0.4338, 0.6599, 0.6299]], "relaxed_in": "r²SCAN", "starting_structure": "a calculated one from the Materials Project"}, "ground_state": {"method": "r²SCAN", "program": "dft", "energy_above_hull_meV_per_atom": 0, "magnetic_order": "none"}, "notes_on_the_results": {"notes": ["Where the asymmetry is near 1, Vzz's sign and axis say little."]}, "run_times": {"this_property": ["r²SCAN single point with electric field gradients (30 atoms, 72 k-points): 14 s on 16 vCPUs (AMD EPYC)."]}}